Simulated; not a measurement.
{"formula": "Mg5CrSe6", "space_group": "C2/m", "property": "Bader charges", "method": {"name": "r²SCAN, with Bader's analysis of the density", "program": "our DFT code", "known_error": "In our tests on over 100 crystals, our DFT code's and VASP's mean charges of an element differed by 0.01 e in the median, and by about 0.3 e at most, in perchlorates, where our DFT code's match a calculation with all the electrons."}, "notes": ["A Bader charge is not an oxidation state: in a salt it's usually smaller, and in an alloy it also counts how the atoms share the space.", "Our own script averages the atoms' charges, and gives any maximum of the density on a bond between two like atoms of a non-metal or metalloid to those atoms.", "The remaining notes are on the crystal's structure and ground state.", "r²SCAN can choose the wrong magnetic order, or give one to a crystal that really has none.", "r²SCAN puts the magnetic metals Cr, Fe and Co too low in energy beside many of their compounds, so this crystal's energy above the hull may be too high."], "caution": "The crystal's structure or ground state is in some doubt; see the notes after the results.", "structure": {"cell": {"a": 6.655, "b": 11.627, "c": 6.652, "beta": 108.62}, "sites": [["Mg", "2a", 0, 0, 0], ["Mg", "4g", 0, 0.3332, 0], ["Mg", "4h", 0, 0.1682, 0.5], ["Cr", "2d", 0, 0.5, 0.5], ["Se", "4i", 0.2593, 0, 0.741], ["Se", "8j", 0.2543, 0.3341, 0.7522]], "relaxed_in": "r²SCAN", "starting_structure": "a calculated one from the Alexandria database"}, "values": {"mean_charges_e": {"Mg": 1.69, "Cr": 1.17, "Se": -1.6}, "mean_basin_volumes_Å3": {"Mg": 6.1, "Cr": 12.5, "Se": 33.5}}, "ground_state": {"method": "r²SCAN", "program": "our DFT code", "energy_above_hull_meV_per_atom": 45, "magnetic_order": "antiferromagnetic"}, "notes_on_the_results": {"notes": ["The remaining notes are on the crystal's structure and ground state.", "Without a U, the gap in r²SCAN of a compound with moments on an open d shell can be several times too narrow."]}, "run_times": {"this_property": ["Our DFT code, r²SCAN single point with Bader charges (24 atoms, 256 k-points, spin-polarised): 75 s on 16 vCPUs (AMD EPYC)."]}}